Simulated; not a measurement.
{"film": "amorphous Ga–Zn oxide (Ga:Zn = 5:1)", "defect": "one added H", "method": "Plane-wave PAW DFT in VASP 6.6.1, with the potentials In_d, Ga_d_GW, Zn, O and H, at 450 eV, in a periodic amorphous cell of about 72 metal atoms, made self-consistent at the one k-point (¼, ¼, ¼). Each run begins with a rough one in PBEsol, which in a charged cell gives a BRMIX warning, as it starts from neutral atoms. Every run is a single point at a structure that r²SCAN relaxed in our DFT code, in a cell that a learned potential had quenched. A defect's structure is a minimum from a search about one site. It needn't be the lowest there, nor its charge the stable one. The cell has one defect for about 100 O, and a uniform background cancels any charge. Its O are matched to the perfect film's by the least movement, which also names any vacant site, and a distance from the defect is from the nearest of that site and its H. The O K edge is the absorption of X-rays by one O's 1s electron, in the dipole approximation, as the mean of three polarisations. The cell is made self-consistent, without spin, with a whole 1s electron or half of one taken from that O and from the cell, in the meta-GGA r²SCAN or LAK. With that density held, the empty levels are found at four special k-points. A line's energy is its level, plus the cost in total energy of the whole hole in the same functional, plus one constant for each method, which puts crystalline ZnO's highest peak at 537.6 eV, the median of seven published spectra, which span 1.1 eV. Lines are Gaussians, 1 eV wide at half height, and there are no vibrations or excitations of a second electron. Everything is for 528 to 548 eV. The edge is where the cross-section first reaches 0.25 Mb, the mean energy is weighted by it, and a peak is a maximum that stands out by 3% of the highest. An initial-state shift is the depth of r²SCAN's 1s level with no hole, less the mean in the perfect cell. For that, the levels of the half of the atoms that lie furthest from the defect are aligned with the perfect cell's. The O is the hydroxyl's, or at a vacancy the one within 4 Å whose level the vacancy changes most, up or down. It's compared with the O at the same site of the perfect film. A film's spectrum would be the mean over all its O. The initial-state shifts aren't corrected for the charged defect's periodic images or background. In, Ga and Zn count as bonded to O within 2.65, 2.35 and 2.5 Å, and to H within 2.45, 2.2 and 2.25, and H to O within 1.3.", "film's_making": "The film is modelled by 8 cubic, periodic and stoichiometric cells of 174 atoms, with no surface and no hydrogen of their own. A learned potential cooled each from a melt, at 10 K/ps from 1,900 to 700 K, at no pressure. r²SCAN relaxed the cells to zero pressure, though a cube keeps a shear stress of about 1 GPa, and aged them: it put a vacancy (neutral, and +2) or a proton at each O, or a hydride beside each metal atom, relaxed, undid that and relaxed again, and kept any form that was over 0.04 eV lower with no O–O or metal–metal bond. A wider search can still find lower ones. A sputtered or ALD film isn't made so, and its structure may differ.", "known_errors": "At three sites in r²SCAN with a whole hole, a 3×3×3 mesh in place of the four k-points changed the cross-section by 1% on average, and moved the edge and peaks by at most 0.1 eV, though a faint peak can come or go. No larger cell was tried, and no second code has repeated a spectrum.", "lab_check": "Six measured peaks of crystalline β-Ga₂O₃, In₂O₃ and Mg(OH)₂ were compared with our nearest ones. On the scale that we had fixed beforehand, from the highest peaks of ZnO and MgO, r²SCAN's with a whole hole were 1.0 eV off on average, or 30% of the peaks' spacing, which misses our bar of 15%. That matched different peaks of MgO, so after seeing the spectra we set the scale here on ZnO alone. On it the miss is 0.5 eV (15%) with a whole hole in either functional, which is no fresh test. Half a hole does as well on the oxides, but gives no separate first peak in the hydroxide. The heights weren't checked, and we found no measured spectrum of a film like these or of a defect.", "series": "O K edges: added H atoms in amorphous Ga–Zn oxide (Ga:Zn = 5:1)", "cell": {"name": "cell 5, site 72", "atoms_with_no_defect": "Ga60 Zn12 O102", "side_Å": 12.83, "film's_density_g/cm³": 5.2}, "charge": "+1", "hydrogen_is": "a hydroxyl", "atoms_within_4_Å_of_the_defect_or_described_below,_by_their_numbers_in_this_cell,_xyz_in_Å": "H 174: 0.00 0.00 0.00; O 77: -0.96 0.04 -0.20; O 150: 1.47 1.12 0.52; Ga 25: -1.33 1.94 -0.42; Ga 17: -1.71 -1.43 -1.01; Ga 39: 0.59 1.91 1.97; O 72: -1.17 2.12 1.46; Zn 70: 2.85 -0.31 -0.08; O 110: 0.08 2.44 -1.55; Ga 30: 1.75 2.31 -0.86; O 90: -0.65 -1.68 -2.50; O 157: 2.31 -0.99 -1.87; O 141: 2.64 -1.85 0.99; O 79: 0.57 -3.32 -0.63; Ga 2: 1.18 -2.41 -2.31; O 160: -2.05 -2.93 -0.02; O 166: -2.87 1.82 -1.41; Ga 26: 1.45 -3.27 0.99; O 104: 0.70 0.76 -3.61; O 136: 1.29 1.03 3.38; O 120: 0.16 -3.10 2.26; O 91: -3.53 -1.13 -1.31", "O": "atom 77", "is": "a hydroxyl's O", "neighbours_(and_how_many_O_each_metal_has)": "Ga at 1.84 Å (4 O), Ga at 1.95 Å (5 O); H at 0.977 Å", "from_the_defect_Å": 0.98, "in_the_perfect_film": "Ga at 1.75 Å (4 O), Ga at 1.78 Å (4 O)", "moved_from_there_Å": 0.29, "initial-state_shift_in_r²SCAN_eV": 1.11, "of_which_the_change_from_the_perfect_film_eV": 2.09, "absorption_in_the_perfect_film": {"cross-section_in_Mb_at_every_0.5_eV_from_528_eV": {"r²SCAN, whole hole": "0.00 0.00 0.00 0.00 0.00 0.03 0.14 0.28 0.42 0.55 0.63 0.73 0.80 0.85 0.84 0.81 0.85 0.92 0.94 0.79 0.65 0.62 0.53 0.44 0.46 0.50 0.43 0.33 0.29 0.29 0.32 0.36 0.44 0.50 0.47 0.40 0.36 0.36 0.39 0.41 0.38", "r²SCAN, half a hole": "0.00 0.00 0.00 0.00 0.01 0.04 0.10 0.19 0.32 0.45 0.55 0.62 0.74 0.84 0.83 0.82 0.93 1.14 1.15 0.96 0.87 0.84 0.74 0.65 0.67 0.68 0.55 0.45 0.38 0.36 0.38 0.43 0.54 0.57 0.49 0.43 0.42 0.45 0.48 0.45 0.41", "LAK, whole hole": "0.00 0.00 0.00 0.00 0.00 0.05 0.16 0.28 0.40 0.52 0.62 0.73 0.83 0.92 0.89 0.82 0.82 0.87 0.88 0.73 0.59 0.56 0.49 0.43 0.45 0.48 0.42 0.32 0.30 0.30 0.32 0.38 0.46 0.47 0.42 0.37 0.34 0.35 0.38 0.40 0.37"}, "peaks_in_eV_(and_Mb)": {"r²SCAN, whole hole": "534.6 (0.86), 536.8 (0.95), 540.5 (0.50), 544.5 (0.50), 547.4 (0.41)", "r²SCAN, half a hole": "534.6 (0.85), 536.7 (1.18), 540.3 (0.69), 544.3 (0.58), 547.0 (0.48)", "LAK, whole hole": "534.6 (0.93), 536.8 (0.89), 540.4 (0.48), 544.3 (0.47), 547.3 (0.40)"}, "edge_eV": {"r²SCAN, whole hole": 531.38, "r²SCAN, half a hole": 531.73, "LAK, whole hole": 531.36}, "mean_energy_eV": {"r²SCAN, whole hole": 538.53, "r²SCAN, half a hole": 538.94, "LAK, whole hole": 538.45}}, "absorption_with_the_defect": {"cross-section_in_Mb_at_every_0.5_eV_from_528_eV": {"r²SCAN, whole hole": "0.00 0.00 0.00 0.00 0.00 0.00 0.00 0.00 0.00 0.00 0.01 0.05 0.12 0.27 0.55 0.90 1.29 1.40 1.24 1.16 1.19 1.17 1.06 0.89 0.71 0.65 0.64 0.67 0.70 0.67 0.61 0.54 0.49 0.48 0.45 0.38 0.33 0.31 0.34 0.36 0.32", "r²SCAN, half a hole": "0.00 0.00 0.00 0.00 0.00 0.00 0.00 0.00 0.00 0.00 0.01 0.03 0.09 0.19 0.29 0.44 0.63 0.86 1.03 1.04 1.08 1.18 1.28 1.17 0.97 0.87 0.85 0.90 0.99 1.05 0.99 0.85 0.75 0.67 0.57 0.49 0.42 0.41 0.46 0.42 0.36", "LAK, whole hole": "0.00 0.00 0.00 0.00 0.00 0.00 0.00 0.00 0.00 0.00 0.01 0.06 0.14 0.27 0.57 0.95 1.31 1.40 1.25 1.17 1.16 1.07 0.94 0.85 0.70 0.60 0.59 0.62 0.66 0.66 0.63 0.56 0.51 0.48 0.45 0.38 0.32 0.31 0.33 0.35 0.32"}, "peaks_in_eV_(and_Mb)": {"r²SCAN, whole hole": "536.4 (1.41), 542.0 (0.70)", "r²SCAN, half a hole": "539.0 (1.28), 542.5 (1.05), 547.0 (0.46)", "LAK, whole hole": "536.3 (1.41), 542.2 (0.67)"}, "edge_eV": {"r²SCAN, whole hole": 534.45, "r²SCAN, half a hole": 534.79, "LAK, whole hole": 534.45}, "mean_energy_eV": {"r²SCAN, whole hole": 539.79, "r²SCAN, half a hole": 540.73, "LAK, whole hole": 539.77}}, "change_from_the_perfect_film_eV": {"edge": {"r²SCAN, whole hole": 3.07, "r²SCAN, half a hole": 3.07, "LAK, whole hole": 3.09}, "mean energy": {"r²SCAN, whole hole": 1.27, "r²SCAN, half a hole": 1.79, "LAK, whole hole": 1.31}}, "run_times": ["r²SCAN ground state, with core levels and field gradients, in VASP, 2 runs (174 to 175 atoms): 496 to 669 s each on 16 vCPUs (AMD EPYC, Intel Xeon).", "r²SCAN single point with a core hole, and its absorption at that density, in VASP, 2 runs (174 to 175 atoms): 1,599 to 2,473 s each on 16 vCPUs (AMD EPYC).", "r²SCAN single point with half a core hole, and its absorption at that density, in VASP, 2 runs (174 to 175 atoms): 1,864 to 2,135 s each on 16 vCPUs (AMD EPYC, Intel Xeon).", "LAK single point with a core hole, and its absorption at that density, in VASP, 2 runs (174 to 175 atoms): 1,530 to 2,256 s each on 16 vCPUs (AMD EPYC, Intel Xeon).", "LAK ground state, with core levels and field gradients, in VASP, 2 runs (174 to 175 atoms): 611 to 697 s each on 16 vCPUs (AMD EPYC, Intel Xeon)."]}